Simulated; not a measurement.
{"formula": "NH4AlF4", "space_group": "P4_2/mbc", "property": "band gap under pressure", "method": {"name": "r²SCAN+rVV10, from cells of slightly less and more volume with the shape and atoms relaxed, at 0 K", "program": "dft", "known_error": "In our tests of r²SCAN on nine mostly stiff crystals without moments, the gap's dE/d ln V was on average 1.0 eV from the measured one and its dE/dP 7 meV per GPa, though a soft crystal's error per GPa can be many times that."}, "notes": ["Its molecules, chains or layers are only weakly bound to one another, so the modulus, and any slope per GPa, is rough.", "The remaining notes are on the crystal's structure and ground state.", "The gap in r²SCAN+rVV10 is typically 20 to 30% too narrow, by our tests."], "structure": {"cell": {"a": 5.016, "c": 12.609}, "sites": [["N", "4b", 0, 0, 0.25], ["H", "16i", 0.0013, 0.1684, 0.2033], ["Al", "4c", 0, 0.5, 0], ["F", "8f", 0, 0.5, 0.1407], ["F", "8h", 0.1958, 0.1962, 0]], "relaxed_in": "r²SCAN+rVV10", "starting_structure": "a measured one from the Crystallography Open Database"}, "values": {"gap_slope_with_pressure_meV_per_GPa": 102, "gap_slope_with_log_volume_eV": -6.37, "least_direct_gap_slope_with_log_volume_eV": -6.37, "hydrostatic_bulk_modulus_GPa": 62.4}, "ground_state": {"method": "r²SCAN+rVV10", "program": "dft", "energy_above_hull_meV_per_atom": 0, "band_gap_eV": 7.9, "magnetic_order": "none"}, "notes_on_the_results": {"notes": ["With 2% less and more volume (steps of 0.02 in ln V), and the shape and atoms relaxed, the pressure changes by +1.32 and −1.17 GPa, which is a bulk modulus of 62.4 GPa. Each 1% of volume changes a by 0.30% and c by 0.40%.", "The r²SCAN+rVV10 gap changes by +128 meV when squeezed and by −127 meV when stretched, so dE/d ln V is −6.37 eV and dE/dP is 102.0 meV per GPa.", "The gap stays direct, so the least direct gap has nearly the same slope."]}, "run_times": {"this_property": ["r²SCAN+rVV10 relaxation in a fixed cell, 5 runs (40 atoms, 128 k-points): from 10 s (1 step) to 19 s (4 steps) on 16 vCPUs (AMD EPYC), summing to 70 s.", "r²SCAN+rVV10 single point with band energies, 3 runs (40 atoms, 32 k-points, bands at 15 k-points): 7 s each on 16 vCPUs (AMD EPYC), summing to 21 s.", "Together these used 24 vCPU-minutes."]}}